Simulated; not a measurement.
{"formula": "Tl2NdSmS4", "space_group": "P2/m", "property": "band gap", "method": {"name": "HSE06, without phonons or spin–orbit coupling, but for the values that name the coupling", "program": "our DFT code", "known_error": "In our tests on six semiconductors with 4f electrons in the core, HSE06's gap was narrower than the measured one, mostly an edge of absorption, by 0.35 eV on average and by up to 0.6."}, "notes": ["Real 4f levels can lie within the gap, and absorb light below it.", "Coordinates of k are in the reciprocal axes of the conventional cell.", "The remaining notes are on the crystal's structure and ground state.", "Nd and Sm are calculated as trivalent, with their 4f electrons held in the core, so those moments and levels are left out. Their PAW files are pslibrary's, regenerated with an added f projector that was set by agreement with VASP.", "Sm's empty 4f level may really lie below the conduction band, and narrow the gap.", "The ground state's values with spin–orbit coupling are our DFT code's without it, plus the changes that VASP finds in r²SCAN, since our DFT code can't add it with our PAW files that hold 4f electrons in the core."], "structure": {"cell": {"a": 7.124, "b": 4.113, "c": 7.805, "beta": 107.71}, "sites": [["Tl", "1a", 0, 0, 0], ["Tl", "1e", 0.5, 0.5, 0], ["Nd", "1f", 0, 0.5, 0.5], ["Sm", "1g", 0.5, 0, 0.5], ["S", "2m", 0.2388, 0, 0.7067], ["S", "2n", 0.2681, 0.5, 0.2947]], "relaxed_in": "r²SCAN+rVV10", "starting_structure": "a calculated one from the Alexandria database"}, "values": {"band_gap_eV": 2.13, "gap_type": "indirect", "valence_top_at": "zone-boundary point k = (0, 0, 0.5)", "conduction_bottom_at": "zone-boundary point k = (0.5, 0.5, −0.5)", "least_direct_gap_eV": 2.25, "least_direct_gap_at": "zone-boundary point k = (0, 0, 0.5)", "band_gap_with_spin_orbit_eV": 2.12, "least_direct_gap_with_spin_orbit_eV": 2.23}, "ground_state": {"method": "r²SCAN+rVV10", "program": "our DFT code", "energy_above_hull_meV_per_atom": 1, "band_gap_eV": 1.71, "band_gap_with_spin_orbit_eV": 1.7, "magnetic_order_without_4f_moments": "none"}, "notes_on_the_results": {"notes": ["The gap with spin–orbit coupling is HSE06's, less the 0.01 eV that the coupling takes from the gap in VASP's r²SCAN on this structure. That is only an estimate. The least direct gap with it is estimated in the same way. The coupling can't be added in our DFT code, since our PAW files with 4f electrons in the core are only scalar-relativistic."]}, "run_times": {"this_property": ["Our DFT code, HSE06 single point with band energies (8 atoms, 50 k-points, bands at 6 k-points): 1.7 min on 16 vCPUs (Intel Xeon)."]}}